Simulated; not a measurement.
{"formula": "NdRh2B2C", "space_group": "I4/mmm", "property": "vacancy", "of": {"defect": "Nd vacancy", "charge": 0}, "method": {"name": "r²SCAN supercell, relaxed in a fixed cell", "program": "our DFT code", "known_error": "In 25 pure metals the vacancy's energy was 0.3 eV from the measured one on average and up to 1.1 eV off; no alloy or metallic compound was checked, and of magnetic compounds only two oxides, whose O vacancies were 0.3 and 0.9 eV too high."}, "notes": ["It is in a supercell of 54 atoms that repeats every 9.6 Å.", "The 4f electrons of Nd are held in the core, so their moments are left out, and their number can't change beside a vacancy.", "In the compound the chemical potential of Nd is at most its element's, and wherever it is lower, the vacancy costs less by as much.", "The remaining notes are on the crystal's structure and ground state.", "Nd is calculated as trivalent, with its 4f electrons held in the core, so their moment and levels are left out. Its PAW file is pslibrary's, regenerated with an added f projector that was set by agreement with VASP."], "caution": "Some of these results are doubtful; see the notes after them.", "structure": {"cell": {"a": 3.842, "c": 10.289}, "sites": [["Nd", "2a", 0, 0, 0], ["Rh", "4d", 0, 0.5, 0.25], ["B", "4e", 0, 0, 0.3543], ["C", "2b", 0, 0, 0.5]], "relaxed_in": "r²SCAN", "starting_structure": "a calculated one from the Materials Project"}, "values": {"formation_energy_with_its_atom_put_in_its_element_eV": 6.01, "the_same_with_no_atom_moved_eV": 6.18, "element_as": "double hcp Nd (space group P6_3/mmc)", "change_of_net_moment_without_4f_moments_muB": 0.0}, "ground_state": {"method": "r²SCAN", "program": "our DFT code", "energy_above_hull_meV_per_atom": 0, "magnetic_order_without_4f_moments": "none"}, "notes_on_the_results": {"notes": ["The energy with no atom moved is rough, since it adds the gain by relaxing as found on the relaxation's coarser k-points.", "Relaxing moves the nearest atoms: 4 C by 0.03 Å outwards; 8 B by 0.01 Å outwards; 8 Rh by 0.04 Å inwards.", "The final run's finer k-points raised the vacancy's energy by 0.17 eV, which is included. A learned potential (PET-OMat) gave DFT its first guess, and found no other low minimum by pushing the atoms around this vacancy."]}, "run_times": {"this_property": ["The learned potential PET-OMat, relaxations of a supercell with a vacancy (53 atoms, 1 defect position): 28 s on 16 vCPUs (AMD EPYC).", "Our DFT code, r²SCAN relaxation in a fixed cell, 2 runs (3×3×3 k-mesh): 14 s (53 atoms, 5 steps) and 18 s (54 atoms, 4 steps) on 16 vCPUs (Intel Xeon).", "Our DFT code, r²SCAN single point, 3 runs (53 atoms): from 24 s to 62 s (both of those: 3×3×3 k-mesh, spin-polarised) on 16 vCPUs (Intel Xeon), summing to 2.1 min.", "Our DFT code, r²SCAN single point, 3 runs: from 6 s (6 atoms, 243 k-points) to 18 s (53 atoms, 3×3×3 k-mesh) on 4 vCPUs, summing to 40 s.", "Together these used 52 vCPU-minutes.", "Its runs, timed or not, include those on the perfect crystal, but not any shared ones behind its element's energy."]}}